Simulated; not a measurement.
{"formula": "BaTiO3", "space_group": "R3m", "property": "a dopant's or impurity's charge states, levels and formation energy", "of": {"defect": "V on Ba's site"}, "series": ["Guests on Ba's site in BaTiO3 (R3m)", "V on Ba's site in different crystals"], "results": {"r²SCAN": {"method": {"name": "r²SCAN supercell at one k-point, searched from several starting structures in PBEsol, corrected for its size, and set against HSE06's band edges", "program": "VASP 6.6.1 for the supercells and the alignment of the band edges, and our DFT code for the host's permittivities, gap in HSE06 and competing phases, with our own scripts for the search, the relaxations and the size correction", "known_error": "As it's run here, against 45 measured levels of 3d metals on a site (19 in Si or Ge), this method was 0.21 eV off on average, or 17% of the gap (101% at worst), and mostly too high, where guessing mid-gap is 24% off. Any that it didn't find in the gap (8) count as at its edge. That missed our pass mark, since it often mistook the change from one guest to another. As it's run here, 30 levels of 3d metals were 0.19 eV from measured ones on average, or 22% of their mean depth, and mostly too high. Any that it didn't find in the gap (1) count as at its edge. The tests of the method as it's run here weren't blind: the calculation, and our rules for which values count, were refined after results on those cases had been seen, though nothing was fitted to them. With earlier builds and no larger supercell, a blind test passed our mark on 28 levels of Ti to Cu, nearly all in tetrahedral semiconductors, whose depths were 0.18 eV from measured ones on average (21% of the mean depth), though both in gaps of over 3.5 eV were 0.8 eV too high. Formation energies were checked only for 8 interstitial 3d metals in Si, and were 0.43 eV (16%) from measured ones on average, and mostly too low.", "formation_energies": "They are VASP's, and aren't shifted to our DFT code's, since no repeat in that code gave one. Only one of the host's elements is set by our DFT code's formation energy of the host. VASP's PAW files here are lighter, and on 247 binary compounds such files' formation energies differed from our DFT code's by 2% on average, but by up to 0.6 eV an ion in oxides."}, "values": {"stable_charges": null, "transition_levels": null, "formation_energy_with_fermi_level_at_valence_band_top_eV": null, "formation_energy_with_fermi_level_in_mid_gap_eV": null}}, "HSE06": {"method": {"name": "HSE06 supercell at one k-point, with the atoms relaxed from where r²SCAN left them after a search in PBEsol, and also from where the other hybrid did, and corrected for its size", "program": "Our DFT code, after the semilocal runs in VASP 6.6.1, with our own scripts for the search, the relaxations and the size correction", "known_error": "As it's run here, against 45 measured levels of 3d metals on a site (19 in Si or Ge), this method was 0.18 eV off on average, or 16% of the gap (101% at worst), where guessing mid-gap is 24% off. Any that it didn't find in the gap (7) count as at its edge. That missed our pass mark, since it often mistook the change from one guest to another. As it's run here, 30 levels of 3d metals were 0.18 eV from measured ones on average, or 21% of their mean depth. Any that it didn't find in the gap (5) count as at its edge. The tests of the method as it's run here weren't blind: the calculation, and our rules for which values count, were refined after results on those cases had been seen, though nothing was fitted to them."}, "values": {"stable_charges": null, "transition_levels": null}}, "DD-RSH-CAM": {"method": {"name": "DD-RSH-CAM supercell at one k-point, with the atoms relaxed from where r²SCAN left them after a search in PBEsol, and also from where the other hybrid did, and corrected for its size", "program": "Our DFT code, after the semilocal runs in VASP 6.6.1, with our own scripts for the search, the relaxations and the size correction", "known_error": "As it's run here, against 42 measured levels of 3d metals on a site (19 in Si or Ge), this method was 0.23 eV off on average, or 19% of the gap (89% at worst), where guessing mid-gap is 24% off. Any that it didn't find in the gap (7) count as at its edge. That missed our pass mark, since it often mistook the change from one guest to another. It gave no value for 3 more. As it's run here, 27 levels of 3d metals were 0.44 eV from measured ones on average, or 51% of their mean depth. We count that as a miss. Any that it didn't find in the gap (7) count as at its edge. It gave no value for 3 more, which may be the harder ones. The tests of the method as it's run here weren't blind: the calculation, and our rules for which values count, were refined after results on those cases had been seen, though nothing was fitted to them."}, "values": {"stable_charges": null, "transition_levels": null}}}, "agreement": "No functional gave this defect settled charges or levels, so there are none to compare. At a charge of −3 their spins differ, with a net moment of 0 μB in r²SCAN, 4 μB in HSE06 and 4 μB in DD-RSH-CAM.", "explaining_quantities": {"about": "These are for the first supercell, and the charges that came out stable, except those whose energy is only an estimate. Each functional relaxes from the last one's structure, and stops once it's predicted to gain under 8 meV more (16 in r²SCAN, after its first step), so distances may be a few hundredths of an Å off its own minimum, or still the last one's. One k-point can split bonds that should be equal, by as much as 6% for a soft centre in a narrow gap, and so a splitting of that size doesn't show a real distortion. A guest's move off its site may be false too. Orbitals are Kohn–Sham ones at the supercell's one k-point, which misses the band edges, and count from that functional's own valence-band top with no correction for the cell's charge, so they aren't transition levels. The nearest atoms needn't all be bonded.", "host_band_edges_on_r²SCAN's_structure_with_the_mean_potentials_aligned": {"r²SCAN": {"valence_band_top_eV": 0.0, "conduction_band_bottom_eV": 2.83}, "HSE06": {"valence_band_top_eV": -0.73, "conduction_band_bottom_eV": 3.23}}, "r²SCAN": {"moments_and_shares": "within VASP's atomic spheres", "nearest_atoms_of_the_replaced_atom_Å": {"O": [2.79, 2.79, 2.8, 2.84, 2.84, 2.84, 2.84, 2.84, 2.85, 2.91, 2.91, 2.91]}, "by_charge": {"+3": {"is_settled": false, "nearest_atoms_Å": {"O": [1.8, 1.81, 1.81, 1.82, 3.04, 3.09, 3.09, 3.13], "Ba": [3.08], "Ti": [3.12, 3.14, 3.15]}, "guest_off_its_site_Å": 1.16, "largest_move_of_a_host_atom_Å": 0.4, "the_cell's_moment_μB": 0, "highest_filled_orbital": {"eV": -0.22, "percent_on_the_guest": 0}, "lowest_empty_orbital": {"eV": 0.85, "percent_on_the_guest": 74}}, "+2": {"is_settled": false, "nearest_atoms_Å": {"O": [1.86, 1.86, 1.86, 1.86, 3.13, 3.15, 3.16], "Ba": [3.02], "Ti": [3.11, 3.11, 3.12, 3.13]}, "guest_off_its_site_Å": 1.2, "largest_move_of_a_host_atom_Å": 0.31, "the_cell's_moment_μB": 1, "moment_on_the_guest_μB": 0.91, "highest_filled_orbital": {"eV": 0.42, "percent_on_the_guest": 65}, "lowest_empty_orbital": {"eV": 1.62, "percent_on_the_guest": 82}}, "+1": {"is_settled": false, "nearest_atoms_Å": {"O": [1.97, 1.97, 1.97, 1.98, 3.07, 3.08, 3.09], "Ba": [3.1], "Ti": [3.09, 3.1, 3.11, 3.12]}, "guest_off_its_site_Å": 1.07, "largest_move_of_a_host_atom_Å": 0.24, "the_cell's_moment_μB": 2, "moment_on_the_guest_μB": 1.82, "highest_filled_orbital": {"eV": 1.45, "percent_on_the_guest": 84}, "lowest_empty_orbital": {"eV": 2.69, "percent_on_the_guest": 8}}}}, "HSE06": {"moments_and_shares": "Hirshfeld's and Voronoi's, in our DFT code", "nearest_atoms_of_the_replaced_atom_Å": {"O": [2.77, 2.77, 2.77, 2.84, 2.84, 2.84, 2.84, 2.84, 2.85, 2.93, 2.93, 2.94]}, "by_charge": {"+3": {"is_settled": false, "nearest_atoms_Å": {"O": [1.77, 1.77, 1.79, 1.79, 3.06, 3.12, 3.13, 3.17], "Ba": [3.09], "Ti": [3.13, 3.14, 3.16]}, "guest_off_its_site_Å": 1.17, "largest_move_of_a_host_atom_Å": 0.41, "the_cell's_moment_μB": 0, "highest_filled_orbital": {"eV": -0.21, "percent_on_the_guest": 0}, "lowest_empty_orbital": {"eV": 2.07, "percent_on_the_guest": 71}}, "+2": {"is_settled": false, "nearest_atoms_Å": {"O": [1.83, 1.83, 1.83, 1.84, 3.17, 3.18, 3.2], "Ba": [3.02], "Ti": [3.1, 3.11, 3.12, 3.14]}, "guest_off_its_site_Å": 1.24, "largest_move_of_a_host_atom_Å": 0.32, "the_cell's_moment_μB": 1, "moment_on_the_guest_μB": 0.94, "highest_filled_orbital": {"eV": 0.09, "percent_on_the_guest": 42}, "lowest_empty_orbital": {"eV": 3.42, "percent_on_the_guest": 76}}, "+1": {"is_settled": false, "nearest_atoms_Å": {"O": [1.95, 1.95, 1.95, 1.95, 3.11, 3.12, 3.13], "Ba": [3.06], "Ti": [3.07, 3.08, 3.09, 3.15]}, "guest_off_its_site_Å": 1.14, "largest_move_of_a_host_atom_Å": 0.25, "the_cell's_moment_μB": 2, "moment_on_the_guest_μB": 1.82, "highest_filled_orbital": {"eV": 0.94, "percent_on_the_guest": 74}, "lowest_empty_orbital": {"eV": 4.04, "percent_on_the_guest": 1}}, "0": {"is_settled": false, "nearest_atoms_Å": {"O": [2.01, 2.02, 2.12, 2.14, 3.1, 3.11, 3.12, 3.13], "Ti": [3.0, 3.0, 3.04], "Ba": [3.08]}, "guest_off_its_site_Å": 1.1, "largest_move_of_a_host_atom_Å": 0.18, "the_cell's_moment_μB": 3, "moment_on_the_guest_μB": 2.6, "highest_filled_orbital": {"eV": 2.41, "percent_on_the_guest": 81}, "lowest_empty_orbital": {"eV": 4.22, "percent_on_the_guest": 0}}, "-3": {"is_settled": false, "nearest_atoms_Å": {"O": [2.04, 2.05, 2.05, 2.88, 2.89, 2.98, 3.0, 3.01, 3.05], "Ti": [2.77, 3.32, 3.4]}, "guest_off_its_site_Å": 0.8, "largest_move_of_a_host_atom_Å": 0.18, "the_cell's_moment_μB": 4, "moment_on_the_guest_μB": 2.67, "highest_filled_orbital": {"eV": 2.44, "percent_on_the_guest": 0}, "lowest_empty_orbital": {"eV": 4.15, "percent_on_the_guest": 0}}}}, "DD-RSH-CAM": {"moments_and_shares": "Hirshfeld's and Voronoi's, in our DFT code", "nearest_atoms_of_the_replaced_atom_Å": {"O": [2.77, 2.77, 2.77, 2.84, 2.84, 2.84, 2.84, 2.84, 2.85, 2.94, 2.94, 2.94]}, "by_charge": {"+3": {"is_settled": false, "nearest_atoms_Å": {"O": [1.76, 1.76, 1.77, 1.77, 3.08, 3.14, 3.14], "Ba": [3.09], "Ti": [3.13, 3.13, 3.15, 3.17]}, "guest_off_its_site_Å": 1.19, "largest_move_of_a_host_atom_Å": 0.42, "the_cell's_moment_μB": 0, "highest_filled_orbital": {"eV": -0.21, "percent_on_the_guest": 0}, "lowest_empty_orbital": {"eV": 2.9, "percent_on_the_guest": 73}}, "+2": {"is_settled": false, "nearest_atoms_Å": {"O": [1.82, 1.83, 1.83, 1.83, 3.18, 3.18, 3.2], "Ba": [3.01], "Ti": [3.1, 3.1, 3.1, 3.13]}, "guest_off_its_site_Å": 1.25, "largest_move_of_a_host_atom_Å": 0.32, "the_cell's_moment_μB": 1, "moment_on_the_guest_μB": 0.98, "highest_filled_orbital": {"eV": -0.24, "percent_on_the_guest": 4}, "lowest_empty_orbital": {"eV": 4.5, "percent_on_the_guest": 75}}, "+1": {"is_settled": false, "nearest_atoms_Å": {"O": [1.94, 1.95, 1.95, 1.95, 3.11, 3.12, 3.13], "Ti": [3.06, 3.08, 3.09, 3.15], "Ba": [3.07]}, "guest_off_its_site_Å": 1.14, "largest_move_of_a_host_atom_Å": 0.25, "the_cell's_moment_μB": 2, "moment_on_the_guest_μB": 1.85, "highest_filled_orbital": {"eV": 0.03, "percent_on_the_guest": 32}, "lowest_empty_orbital": {"eV": 5.07, "percent_on_the_guest": 1}}, "0": {"is_settled": false, "nearest_atoms_Å": {"O": [1.94, 1.95, 1.95, 1.95, 3.09, 3.12, 3.12], "Ti": [3.08, 3.08, 3.1, 3.1], "Ba": [3.08]}, "guest_off_its_site_Å": 1.12, "largest_move_of_a_host_atom_Å": 0.26, "the_cell's_moment_μB": 3, "moment_on_the_guest_μB": 1.85, "highest_filled_orbital": {"eV": 1.87, "percent_on_the_guest": 0}, "lowest_empty_orbital": {"eV": 5.16, "percent_on_the_guest": 0}}, "-3": {"is_settled": false, "nearest_atoms_Å": {"O": [2.04, 2.06, 2.06, 2.86, 2.87, 2.99, 3.0, 3.02, 3.06], "Ti": [2.8, 3.3, 3.41]}, "guest_off_its_site_Å": 0.79, "largest_move_of_a_host_atom_Å": 0.21, "the_cell's_moment_μB": 4, "moment_on_the_guest_μB": 2.72, "highest_filled_orbital": {"eV": 1.76, "percent_on_the_guest": 0}, "lowest_empty_orbital": {"eV": 5.16, "percent_on_the_guest": 0}}}}}, "structure": {"host": {"relaxed_in": "r²SCAN", "relaxed_by": "our DFT code", "cell": {"a": 5.68, "c": 6.994}, "sites": [["Ba", "3a", 0, 0, 0], ["Ti", "3a", 0, 0, 0.4865], ["O", "9b", 0.1634, 0.8366, 0.3496]], "starting_structure": "a measured one from the Crystallography Open Database"}, "defect_in_r²SCAN": {"supercell_vectors_Å": [[-5.68, 6.558, -4.663], [2.84, 8.198, 4.663], [5.68, 6.558, -4.663]], "the_16_nearest_atoms_from_the_guest_by_charge_Å": {"+3, not settled": [["O", 1.64, 0.42, 0.61], ["O", 0.43, -1.64, 0.63], ["O", 0.44, 1.11, -1.37], ["O", -0.76, -0.97, -1.34], ["O", 0.54, 2.91, 0.71], ["Ba", 2.16, -1.26, -1.81], ["O", -2.29, 1.29, -1.61], ["O", 0.55, -0.33, 3.03], ["Ti", 2.13, 2.22, -0.52], ["O", -2.31, -1.98, 0.74], ["Ti", 2.12, -1.27, 1.94], ["Ti", -0.88, 0.48, -2.98], ["Ti", -0.88, -2.98, -0.52], ["O", -2.28, 2.94, 0.69], ["O", -3.71, 0.44, 0.69], ["O", -0.85, 2.1, 3.07]], "+2, not settled": [["O", -1.24, 1.21, 0.67], ["O", 1.24, 1.2, 0.68], ["O", -1.23, -0.22, -1.37], ["O", 1.24, -0.23, -1.37], ["Ba", 0.01, 2.46, -1.75], ["Ti", 2.98, 0.71, -0.51], ["Ti", -2.98, 0.72, -0.51], ["Ti", 0.0, 2.43, 1.95], ["Ti", 0.0, -1.02, -2.96], ["O", -2.85, -1.05, 0.75], ["O", 2.87, -1.05, 0.75], ["O", 0.0, -2.72, -1.6], ["O", 0.0, 0.6, 3.12], ["O", 1.43, -3.48, 0.72], ["O", -1.43, -3.49, 0.72], ["O", 1.43, -1.84, 3.06]], "+1, not settled": [["O", -1.27, 1.38, 0.61], ["O", -1.27, -0.1, -1.5], ["O", 1.28, 1.37, 0.61], ["O", 1.28, -0.11, -1.5], ["O", -2.84, -0.95, 0.69], ["O", 2.85, -0.95, 0.69], ["O", 0.0, -2.61, -1.65], ["Ba", 0.01, 2.52, -1.79], ["Ti", 2.93, 0.82, -0.59], ["Ti", -2.93, 0.83, -0.58], ["Ti", 0.0, -0.87, -2.99], ["Ti", 0.0, 2.52, 1.83], ["O", 0.0, 0.69, 3.05], ["O", 1.43, -3.38, 0.66], ["O", -1.43, -3.39, 0.65], ["O", 1.43, -1.74, 3.0]]}}}, "notes": {"on all the methods": ["Charges from +3 to −3 were calculated, in a supercell of 60 atoms whose images lie 9.8 Å apart. There, at one mean-value k-point, away from Γ, VASP relaxed 56 defect structures with PBEsol, and then, with r²SCAN, the best at each charge that the defect held. A relaxation stops, often at its first step in the second functional, once it is predicted to gain under 4 meV more in the first or 8 meV in the second (16 after its first step), and that gain is counted. One that runs out of steps may have up to 50 meV left. The size correction (after Kumagai and Oba) uses a static permittivity of 24 to 47 by axis.", "Only the nearest neighbours are listed, so longer bonds may be left out.", "Every value leaves out spin–orbit coupling, which in r²SCAN hardly changes the host's gap.", "The host was relaxed with its symmetry kept. On a coarser k-mesh that both codes took, VASP's gap with the supercell's PAW files differs from our DFT code's in HSE06 by −0.079 eV (−2.0%), and in DD-RSH-CAM by −0.089 eV (−1.8%). The conduction-band bottom is set by our DFT code's gap, so depths below it from VASP's cells would change by as much against VASP's own.", "DD-RSH-CAM's share of exact exchange comes from the electronic permittivity in r²SCAN, and wasn't made self-consistent. Fitted to the screening in the random-phase approximation on r²SCAN's bands, its inverse range is 1.46 Å⁻¹.", "The search can miss a lower structure. In the quickest 59 settled defects of a random sample, twelve further random starting structures at each charge that they held lowered the least energy at some Fermi level by over 0.1 eV in 8, in r²SCAN's first supercell, and by up to 1.3 eV (26% of that gap). This record's search had no such random structures.", "To scale any error here, 0.1 eV is 2.5% of this crystal's gap in HSE06. The tests and other runs of ours that the methods' notes cite mostly used earlier builds of the programs."], "on r²SCAN": ["The band edges are HSE06's, by our DFT code, 4.0 eV apart, with the top placed by VASP. Aligned by the mean electrostatic potential, HSE06's valence-band top lies 0.73 eV below r²SCAN's, and its conduction-band bottom 0.41 eV above r²SCAN's, whose gap is 2.83 eV with the supercell's settings. Unless it is said below, a deep level stays put while those edges move, so its depth changes by that edge's shift.", "The defect's levels aren't settled, since at a charge of +3 a run didn't finish or didn't settle.", "The study goes on without counting those runs of the defect, so none of the numbers below is settled. As the Fermi level rises through the gap, the defect's charge goes from +3 to +2, then +1, then 0. (+3/+2) lies 0.96 eV above the valence-band top and 3.00 eV below the conduction-band bottom. (+2/+1) lies 2.06 eV above the valence-band top and 1.90 eV below the conduction-band bottom. (+1/0) isn't settled: at a charge of 0, a further electron may well be held like the one before it, but this method can't show by how much. It isn't known whether the defect can turn negative.", "At a charge of +3, it has 6 O at 1.80 to 3.09 Å, where Ba had 12 O at 2.78 to 2.93 Å (of which 6 O are now 3.09 to 3.84 Å away), and lies 1.2 Å off the site. At a charge of +2, with one unpaired electron and 89% of the atoms' spin on one V, it has 4 O at 1.86 Å, where Ba had 12 O at 2.78 to 2.93 Å (of which 8 O are now 3.13 to 3.86 Å away), and lies 1.2 Å off the site. At a charge of +1, with two unpaired electrons and 95% of the atoms' spin on one V, it has 5 O at 1.97 to 3.12 Å, where Ba had 12 O at 2.78 to 2.93 Å (of which 7 O are now 3.07 to 3.76 Å away), and lies 1.1 Å off the site.", "Formation energy, not settled: 0.69 eV with the Fermi level in mid-gap (−4.23 eV at the valence-band top and 2.73 eV or less at the conduction-band bottom), under the conditions of growth that favour the defect most, with chemical potentials, counted from the elements at 0 K, of −0.06 eV for V and −2.12 eV for Ba, in equilibrium with solid TiVO₃ from the Materials Project. Where the energy is below zero, the defect would form until it had moved the Fermi level.", "At a charge of +1 the defect can capture a hole from the valence-band top, which frees 2.06 eV. Its luminescence isn't settled, since its levels aren't, so these numbers are only for information. The atoms then move, by 1.5 amu^½ Å in mass-weighted distance, and give 0.96 eV to phonons, so the emission peaks at 1.10 eV. Of that relaxation, 0.29 eV is the correction for the cell's size, mostly for the ions' polarisation beyond it. The motion and its forces are only those within the cell. By the forces that set off that motion, the phonons' mean energy is 64 meV, and so the Huang–Rhys factor is 15. That makes the band 0.58 eV wide at half its height in the cold, and 0.63 eV at 300 K. The two states' parabolas cross 0.32 eV up, which is the classical barrier to capture without light. Any error in HSE06's gap passes into these energies.", "At a charge of +3 at least one starting structure didn't settle, or moved atoms too far out for this cell, and is left out. Where V has a partly filled d or f shell, its levels are less sure, since r²SCAN misplaces such a shell. At a charge of −1 a state with four unpaired electrons lay lowest in PBEsol, but had some of its charge in a band. So the one that was kept, with no unpaired electrons, may be an excited state, and that charge more stable than it seems. At a charge of −3 a state with four unpaired electrons lay lowest in PBEsol, but had some of its charge in a band. So the one that was kept, with no unpaired electrons, may be an excited state, and that charge more stable than it seems.", "The chemical potentials rest on energies at 0 K in r²SCAN, by our DFT code, of the elements, the host and any competing phases, each relaxed within its symmetry and searched for lower magnetic states in small cells. Those phases were picked from lists of known and predicted crystals by earlier calculations and learned potentials' estimates, so one may have been missed. Unmeasured cells that seem to be only the host with a little of the guest weren't counted.", "The formation energy depends only on the difference between the two chemical potentials, and other pairs may give the same.", "The potentials depend on a compound of which our lists have no measured structure. If it isn't really so stable, the defect would usually cost less."], "on HSE06": ["The defect's levels aren't settled, since at a charge of +3 a run didn't finish or didn't settle. The study goes on without counting those runs of the defect, so none of the numbers below is settled.", "Our DFT code then relaxed the perfect cell and ten of the defect's structures in HSE06, on the same lattice. The perfect cell's atoms moved by up to 0.04 Å, which gained 0.23 eV, and the defect's structures were given the same moves beforehand. The valence-band top and the gap of 4.16 eV are HSE06's by our DFT code for the crystal's own cell, whose atoms were relaxed likewise, but on a k-mesh and with its symmetry kept. That widened the gap by 0.20 eV.", "At each structure's end our DFT code searched for a lower electronic state, with the net spin free. The atoms were held in that search, so it can miss a state that is lower only once they have moved. For the states that count it found none more than 0.03 eV lower.", "At a charge of 0 the defect was also relaxed from the structure and spin that it has in DD-RSH-CAM, which gave the state that counts, whose gain on relaxing is from there. At a charge of −3 the defect was also relaxed from the structure and spin that it has in DD-RSH-CAM, which gave no clearly lower state that it holds tightly.", "As the Fermi level rises through the gap, the defect's charge goes from +3 to +2, then +1, then 0, then −3. (+3/+2) lies 0.57 eV above the valence-band top and 3.59 eV below the conduction-band bottom. (+2/+1) lies 1.95 eV above the valence-band top and 2.21 eV below the conduction-band bottom. (+1/0) lies 3.38 eV above the valence-band top and 0.78 eV below the conduction-band bottom. (0/−3) isn't settled: at a charge of −2, a further hole may well be held like the one before it, but this method can't show by how much. Whatever that state's energy, the charges −1 and −3 cross 3.44 eV above the valence-band top and 0.72 eV below the conduction-band bottom. The charge of 0 may not be stable at all, since the state at a charge of −2 may lie lower.", "Counting from the valence-band top, the study from r²SCAN's energies, in HSE06's gap of 3.96 eV on r²SCAN's structure, has (+3/+2) at 0.96 eV; (+2/+1) at 2.06 eV; (+1/0) not settled.", "At a charge of +3, it has 5 O at 1.77 to 3.12 Å, where Ba had 12 O at 2.75 to 2.95 Å (of which 7 O are now 3.06 to 3.86 Å away), and lies 1.2 Å off the site. At a charge of +2, with one unpaired electron and 89% of the atoms' spin on one V, it has 4 O at 1.83 Å, where Ba had 12 O at 2.75 to 2.95 Å (of which 8 O are now 3.17 to 3.90 Å away), and lies 1.2 Å off the site. At a charge of +1, with two unpaired electrons and 91% of the atoms' spin on one V, it has 5 O at 1.95 to 3.13 Å, where Ba had 12 O at 2.75 to 2.95 Å (of which 7 O are now 3.11 to 3.82 Å away), and lies 1.1 Å off the site. At a charge of 0, with three unpaired electrons and 87% of the atoms' spin on one V, it has 5 O at 2.01 to 3.12 Å, where Ba had 12 O at 2.75 to 2.95 Å (of which 7 O are now 3.10 to 3.80 Å away), and lies 1.1 Å off the site. At a charge of −3, with four unpaired electrons and 46% of the atoms' spin on one V, it has 8 O at 2.04 to 3.01 Å, where Ba had 12 O at 2.75 to 2.95 Å (of which 4 O are now 3.05 to 3.70 Å away), and lies 0.8 Å off the site.", "The defect's own relaxation in HSE06 gained 0.17 eV at +3, 0.15 eV at +2, 0.08 eV at +1, 0.02 eV at 0, 0.57 eV at −1 and 1.13 eV at −3.", "At a charge of +2 the defect can capture an electron from the conduction-band bottom, which frees 2.21 eV. Its luminescence isn't settled, since its levels aren't, so these numbers are only for information. The atoms then move, by 1.7 amu^½ Å in mass-weighted distance, and give 1.17 eV to phonons, so the emission peaks at 1.04 eV. Of that relaxation, 0.39 eV is the correction for the cell's size, mostly for the ions' polarisation beyond it. The motion and its forces are only those within the cell. By the forces that set off that motion, the phonons' mean energy is 80 meV, and so the Huang–Rhys factor is 15. That makes the band 0.72 eV wide at half its height in the cold, and 0.76 eV at 300 K. The two states' parabolas cross 0.23 eV up, which is the classical barrier to capture without light. Any error in HSE06's gap passes into these energies.", "At a charge of +3 at least one starting structure didn't settle, or moved atoms too far out for this cell, and is left out. Where V has a partly filled d or f shell, its levels are less sure, since its starting structures and spins come from semilocal functionals, and a hybrid too can misplace such a shell.", "These further numbers aren't settled. By HSE06's own states, at +3, +2, +1, 0, −1 and −3, (0/−3) lies 0.71 eV below the conduction-band bottom."], "on DD-RSH-CAM": ["The defect's levels aren't settled, since at a charge of +3 a run didn't finish or didn't settle. The study goes on without counting those runs of the defect, so none of the numbers below is settled.", "Our DFT code then relaxed the perfect cell and ten of the defect's structures in DD-RSH-CAM, on the same lattice. The perfect cell's atoms moved by up to 0.04 Å, which gained 0.33 eV, and the defect's structures were given the same moves beforehand. The valence-band top and the gap of 5.19 eV are DD-RSH-CAM's by our DFT code for the crystal's own cell, whose atoms were relaxed likewise, but on a k-mesh and with its symmetry kept. That widened the gap by 0.26 eV. DD-RSH-CAM's share of exact exchange falls from 100% at short range to 19% at long range, which is the inverse of the crystal's electronic permittivity, and is half way between at 0.3 Å. Where a band edge is made of d levels whose shell isn't full, DD-RSH-CAM's gap can be far too wide: by 1 to 3 eV in the monoxides from MnO to NiO (Liu et al., 2020, J. Phys.: Condens. Matter 32, 015502). In our tests it is 0.7 eV too wide in TiO₂, whose shell is empty, and in LiCoO₂, whose cobalt has no moment, it is 6.5 eV where HSE06 gives 4.2.", "At each structure's end our DFT code searched for a lower electronic state, with the net spin free. The atoms were held in that search, so it can miss a state that is lower only once they have moved. For the states that count it found none more than 0.03 eV lower.", "At a charge of 0 the defect was also relaxed from the structure and spin that it has in HSE06, which gave the state that counts, whose gain on relaxing is from there. At a charge of −3 the defect was also relaxed from the structure and spin that it has in HSE06, which gave the state that counts, whose gain on relaxing is from there.", "As the Fermi level rises through the gap, the defect's charge goes from +3 to +2, then +1, then 0, then −3. (+3/+2) lies 0.54 eV above the valence-band top and 4.65 eV below the conduction-band bottom. (+2/+1) lies 1.98 eV above the valence-band top and 3.21 eV below the conduction-band bottom. (+1/0) lies 3.71 eV above the valence-band top and 1.48 eV below the conduction-band bottom. (0/−3) isn't settled: at a charge of −2, a further hole may well be held like the one before it, but this method can't show by how much. Whatever that state's energy, the charges −1 and −3 cross 3.66 eV above the valence-band top and 1.53 eV below the conduction-band bottom. The charge of 0 may not be stable at all, since the state at a charge of −2 may lie lower.", "Counting from the valence-band top, the study from r²SCAN's energies, in HSE06's gap of 4.0 eV, has (+3/+2) at 0.96 eV; (+2/+1) at 2.06 eV; (+1/0) not settled. That puts (+3/+2) 3.00 eV and (+2/+1) 1.90 eV below HSE06's conduction-band bottom.", "At a charge of +3, it has 5 O at 1.76 to 3.14 Å, where Ba had 12 O at 2.75 to 2.96 Å (of which 7 O are now 3.08 to 3.87 Å away), and lies 1.2 Å off the site. At a charge of +2, with one unpaired electron and 88% of the atoms' spin on one V, it has 4 O at 1.83 Å, where Ba had 12 O at 2.75 to 2.96 Å (of which 8 O are now 3.18 to 3.92 Å away), and lies 1.3 Å off the site. At a charge of +1, with two unpaired electrons and 92% of the atoms' spin on one V, it has 5 O at 1.94 to 3.13 Å, where Ba had 12 O at 2.75 to 2.96 Å (of which 7 O are now 3.11 to 3.83 Å away), and lies 1.1 Å off the site. At a charge of 0, with three unpaired electrons and 89% of the atoms' spin on one V and one Ti, it has 4 O at 1.95 Å, where Ba had 12 O at 2.75 to 2.96 Å (of which 8 O are now 3.09 to 3.83 Å away), and lies 1.1 Å off the site. At a charge of −3, with four unpaired electrons and 46% of the atoms' spin on one V, it has 8 O at 2.04 to 3.02 Å, where Ba had 12 O at 2.75 to 2.96 Å (of which 4 O are now 3.06 to 3.69 Å away), and lies 0.8 Å off the site.", "The defect's own relaxation in DD-RSH-CAM gained 0.29 eV at +3, 0.22 eV at +2, 0.12 eV at +1, 0.03 eV at 0, 0.96 eV at −1 and 0.07 eV at −3.", "At a charge of +2 the defect can capture an electron from the conduction-band bottom, which frees 3.21 eV. Its luminescence isn't settled, since its levels aren't, so these numbers are only for information. The atoms then move, by 1.8 amu^½ Å in mass-weighted distance, and give 1.24 eV to phonons, so the emission peaks at 1.98 eV. Of that relaxation, 0.40 eV is the correction for the cell's size, mostly for the ions' polarisation beyond it. The motion and its forces are only those within the cell. By the forces that set off that motion, the phonons' mean energy is 84 meV, and so the Huang–Rhys factor is 15. That makes the band 0.76 eV wide at half its height in the cold, and 0.79 eV at 300 K. The two states' parabolas cross 0.79 eV up, which is the classical barrier to capture without light. Any error in DD-RSH-CAM's gap passes into these energies.", "At a charge of +3 at least one starting structure didn't settle, or moved atoms too far out for this cell, and is left out. Where V has a partly filled d or f shell, its levels are less sure, since its starting structures and spins come from semilocal functionals, and a hybrid too can misplace such a shell.", "These further numbers aren't settled. By DD-RSH-CAM's own states, at +3, +2, +1, 0, −1 and −3, (0/−3) lies 1.48 eV below the conduction-band bottom."]}, "run_times": ["HSE06 single point, with a search for lower states, in our DFT code, 2 runs (60 atoms): 247 to 782 s each on 8 vCPUs (AMD EPYC, Intel Xeon).", "HSE06 relaxation, with a search for lower states, in our DFT code, 12 runs (60 atoms): 240 to 5,667 s each on 8 vCPUs (AMD EPYC, Intel Xeon).", "HSE06 band edges of the host in our DFT code (5 atoms): 7 s on 16 vCPUs (AMD EPYC).", "HSE06 relaxation of the host's own cell in our DFT code (5 atoms): 13 s on 8 vCPUs (AMD EPYC).", "HSE06 band edges of the host in our DFT code (5 atoms): 16 s on 8 vCPUs (Intel Xeon).", "DD-RSH-CAM single point, with a search for lower states, in our DFT code, 2 runs (60 atoms): 341 to 706 s each on 8 vCPUs (AMD EPYC).", "DD-RSH-CAM relaxation, with a search for lower states, in our DFT code, 12 runs (60 atoms): 403 to 10,194 s each on 8 vCPUs (AMD EPYC, Intel Xeon).", "DD-RSH-CAM band edges of the host in our DFT code (5 atoms): 13 s on 16 vCPUs (AMD EPYC).", "DD-RSH-CAM relaxation of the host's own cell in our DFT code (5 atoms): 23 s on 8 vCPUs (AMD EPYC).", "DD-RSH-CAM band edges of the host in our DFT code (5 atoms): 83 s on 8 vCPUs (Intel Xeon)."]}